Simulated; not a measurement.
{"formula": "CoSn", "space_group": "P6/mmm", "property": "dilute substitutional solute", "of": {"solute": "Cu"}, "method": {"name": "r²SCAN supercell, relaxed in a fixed cell and corrected for its strain", "program": "dft", "known_error": "In pure non-magnetic metals, plain r²SCAN missed 22 measured heats of solution by 0.13 eV on average and up to 0.5, 32 changes of volume by 0.6 Å³ and up to 3.8, with transition metals' the worst, and 18 bindings with a vacancy by 0.07 eV and up to 0.2, and all three heats at saturation were 0.3 to 0.7 eV too high; no compound was checked; no magnet was checked in this functional."}, "notes": ["One atom of Cu took the place of one of Co or Sn in an antiferromagnetic supercell of 48 atoms that repeats every 10.0 Å, and the atoms were relaxed in the fixed cell. Each of four unlike sites was calculated.", "An element's sites are numbered in the order in which the structure lists them.", "The values leave out spin–orbit coupling.", "The remaining notes are on the crystal's structure and ground state.", "r²SCAN puts the magnetic metals Cr, Fe and Co too low in energy beside many of their compounds, so one that has been made can seem unstable, most of all where that element is among its competing phases. r²SCAN puts grey tin, the reference for Sn, about 0.1 eV per atom too far below white tin, the metal (against the real difference in Mehl et al., arXiv:2010.07168). So a metal's formation energy can be about 0.1 eV too high for each Sn atom, as our fit to measured intermetallics also finds, with a wide scatter. That changes its energy above the hull only where elemental Sn is a competing phase.", "r²SCAN can give a metal moments that are too large, or that the real one lacks, and can choose the wrong order."], "caution": "Some of these results are doubtful; see the notes after them.", "structure": {"cell": {"a": 5.256, "c": 4.291}, "sites": [["Co", "3f", 0.5, 0, 0], ["Sn", "1a", 0, 0, 0], ["Sn", "2d", "1/3", "2/3", 0.5]], "relaxed_in": "r²SCAN", "starting_structure": "a calculated one from the Materials Project"}, "values": {"heat_of_solution_from_its_element_eV": null, "heat_of_solution_at_saturation_eV": null, "change_of_volume_Å3_per_solute_atom": null}, "ground_state": {"method": "r²SCAN", "program": "dft", "energy_above_hull_meV_per_atom": 52, "magnetic_order": "antiferromagnetic"}, "notes_on_the_results": {"notes": ["With the Cu on Co, a check fails. It changes the moments of atoms over 5.0 Å away by up to 0.6 μB, so the supercell has left the crystal's magnetic state. So the numbers below are only as calculated, and none counts as a value.", "Its heat of solution on Co is 0.17 eV, counted from fcc Cu (space group Fm-3m). By these energies the host lies above a mixture of other phases, and so can't grow in equilibrium. The conditions that those would set stand in for its growth, with a chemical potential, counted from the element at 0 K, of 0.00 eV for Co. The heat would be 0.28 eV on Co, 0.73 eV on Sn2 and 1.29 eV on Sn1. None of the compounds of Cu that were calculated would form first in that growth, so the heat at saturation is the same. The higher the heat at saturation, the less dissolves. The host lies 52 meV per atom above its competing phases of other formulas, and is taken as level with them for the chemical potentials, which is a convention: setting them by the host and some of those phases could move a heat by many times that much.", "With the Cu on Co, relaxing moves the nearest atoms: 4 Co by 0.04 Å inwards; 6 Sn by 0.04 Å outwards on average. The Cu stays on the site, and as nearest neighbours has 4 Co at 2.54 to 2.62 Å and 6 Sn at 2.66 to 2.72 Å. By the cell's stress and the host's bulk modulus, each atom of Cu would shrink the crystal by 1.5 Å³, or 9% of a mean atom's volume. The Cu itself has next to no moment. The cell has a net moment of 2.99 μB.", "On Co the Cu would change the volume by +3.0 Å³, and has 4 Co at 2.60 Å and 6 Sn at 2.64 to 2.69 Å. On Sn2 it would change the volume by −6.9 Å³, and has 6 Co at 2.65 Å and 3 Sn at 2.79 to 2.82 Å. On Sn1 it would change the volume by −5.3 Å³, and has 6 Co at 2.58 to 2.63 Å.", "No site between the atoms was calculated. Each cell was relaxed again after the Cu had been pushed 0.3 Å off its place, so that no symmetry could hold it. That gained no more than 0.02 eV. A lower form may still have been missed. Zero-point motion and the entropy of vibrations are left out.", "The remaining notes are on the crystal's structure and ground state.", "A non-collinear magnetic order, of which none was calculated, is likely to be lower.", "In its magnetic order, a distortion strains the crystal by up to 1.7% and shifts atoms by up to 0.02 Å, which is averaged out in the structure that is given."]}, "run_times": {"this_property": ["Choice of a supercell: 4 s on 16 vCPUs (Intel Xeon).", "r²SCAN single point (12 atoms, 864 k-points, spin-polarised): 44 s on 16 vCPUs (AMD EPYC).", "r²SCAN single point, 14 runs (spin-polarised): from 31 s (12 atoms, 864 k-points) to 11 min (48 atoms, 6×6×6 k-mesh) on 16 vCPUs (AMD EPYC), summing to 38 min.", "r²SCAN relaxation in a fixed cell, 12 runs (48 atoms, 3×3×3 k-mesh, spin-polarised): from 58 s (4 steps) to 4.5 min (5 steps) on 16 vCPUs (AMD EPYC), summing to 27 min.", "Together these used 17 vCPU-hours.", "Its runs, timed or not, include those on the perfect crystal, but not any shared ones behind its elements' energies and its competing phases."]}}